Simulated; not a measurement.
{"formula": "Ca5V3O13", "space_group": "P6_3/m", "property": "spontaneous polarisation and its reversal", "method": {"name": "the symmetry of the structure as r²SCAN relaxed it, within 0.03 Å", "program": "dft", "known_error": "A shallow polar well can be lost in this method, as that of SbSI, a real ferroelectric, was in our tests."}, "notes": ["The remaining notes are on the crystal's structure and ground state.", "Where the moments lie on non-metals, the gap in r²SCAN can be far narrower than a hybrid functional's.", "r²SCAN can choose the wrong magnetic order, or give one to a crystal that really has none."], "structure": {"cell": {"a": 9.872, "c": 6.879}, "sites": [["Ca", "4f", "1/3", "2/3", 0.0027], ["Ca", "6h", 0.2534, 0.0135, 0.25], ["V", "6h", 0.4037, 0.3733, 0.25], ["O", "2a", 0, 0, 0.25], ["O", "6h", 0.1649, 0.6642, 0.25], ["O", "6h", 0.5313, 0.1369, 0.25], ["O", "12i", 0.0884, 0.3396, 0.5545]], "relaxed_in": "r²SCAN", "starting_structure": "a calculated one from the Materials Project"}, "values": {"spontaneous_polarisation_μC_per_cm2": 0}, "ground_state": {"method": "r²SCAN", "program": "dft", "energy_above_hull_meV_per_atom": 9, "magnetic_order": "antiferromagnetic"}, "notes_on_the_results": {"notes": ["The polar starting structure relaxes into one that isn't polar, and so has nothing to reverse.", "The remaining notes are on the crystal's structure and ground state.", "The crystal's relaxation began in space group P6_3 with 42 atoms in the primitive cell, and ended within 0.03 Å of the higher symmetry of space group P6_3/m."]}}